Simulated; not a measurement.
{"formula": "CsRbPbF6", "space_group": "P312", "property": "spin–orbit splittings at the band edges", "method": {"name": "r²SCAN with spin–orbit coupling", "program": "dft", "known_error": "In our tests on 11 semiconductors with no atom heavier than tellurium, r²SCAN's split-off energies were typically 5% under the measured ones (in Carrier and Wei, arXiv:cond-mat/0403409), while its gaps are usually too narrow, and its spin splittings have had only one test against measurement (Sakano et al., arXiv:1205.3005)."}, "notes": ["The bands, and so the gap, were made self-consistent with spin–orbit coupling, with no atom moved.", "Coordinates of k are in the reciprocal axes of the conventional cell.", "The remaining notes are on the crystal's structure and ground state.", "The gap of a halide in r²SCAN is typically 25 to 35% too narrow, by our tests."], "structure": {"cell": {"a": 6.724, "c": 5.626}, "sites": [["Cs", "1a", 0, 0, 0], ["Rb", "1d", "1/3", "2/3", 0.5], ["Pb", "1f", "2/3", "1/3", 0.5], ["F", "6l", 0.4098, 0.0753, 0.7053]], "relaxed_in": "r²SCAN", "starting_structure": "a calculated one from the Alexandria database"}, "values": {"r²SCAN_gap_without_the_coupling_eV": 4.62, "r²SCAN_gap_with_the_coupling_eV": 4.61, "valence_top_at": "near k = (0, 0, 0.12)", "conduction_bottom_at": "Γ", "valence_spin_splitting_meV": 34, "conduction_spin_splitting_meV": 0, "conduction_spin_splitting_coefficient_α_eV_Å": "under 0.05"}, "ground_state": {"method": "r²SCAN", "program": "dft", "energy_above_hull_meV_per_atom": 53, "magnetic_order": "none"}, "notes_on_the_results": {"notes": ["Without the coupling, neither edge is a threefold level that lies clear of the other bands, so no split-off energy is given.", "Spins at the valence edge: the band's two branches lie 34 meV apart. The edge lies 0.140 Å⁻¹ from Γ, where time reversal makes them meet, and 21 meV higher than the band there. The mean of the two branches is higher at the edge too, and without the coupling the edge already lies 0.13 Å⁻¹ from Γ. So it has been moved by something besides the splitting, and no linear coefficient describes it. Close to Γ the band's branches part by 2αk, with α of 0.34 eV Å along [0 0 1] and next to nothing across it, which doesn't count as the edge's.", "Spins at the conduction edge: the band's two branches lie within 1 meV of each other. Near Γ they have no splitting that is linear in k, or one with a coefficient under 0.05 eV Å."]}, "run_times": {"this_property": ["r²SCAN+SOC single point with band energies (9 atoms, 4×4×4 k-mesh, with a search for the band edges over many further k-points): 36 s on 16 vCPUs (Intel Xeon)."]}}